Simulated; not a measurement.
{"formula": "YAlTe2", "space_group": "Pm", "property": "band gap", "method": {"name": "HSE06, without phonons or spin–orbit coupling, but for the values that name the coupling", "program": "dft", "known_error": "In our tests on 27 semiconductors to which it gave under 1 eV, HSE06 missed the measured gap by 0.2 eV on average."}, "notes": ["HSE06's band edges were sought on its k-mesh, at points where the ground state's bands lie at or near their edges, and where its own levels pointed to a narrower gap. So a place that symmetry doesn't fix is usually taken from those bands, and is only rough.", "The change that spin–orbit coupling makes to the gap is from HSE06 made self-consistent with it.", "In our tests on 16 gaps under 4 eV, HSE06 with the coupling was 0.2 eV narrower than measured on average, and it can be 1 eV narrower in an ionic crystal.", "Coordinates of k are in the reciprocal axes of the conventional cell."], "caution": "Some of these results are doubtful; see the notes after them.", "values": {"band_gap_eV": 0.29, "gap_type": "indirect", "valence_top_at": "near k = (0.45, 0, −0.26)", "conduction_bottom_at": "near k = (0, 0.5, 0.23)", "least_direct_gap_eV": 0.41, "least_direct_gap_at": "near k = (0.45, 0, −0.28)", "band_gap_with_spin_orbit_eV": 0.18, "least_direct_gap_with_spin_orbit_eV": 0.32}, "structure": {"cell": {"a": 4.261, "b": 4.252, "c": 6.21, "beta": 109.81}, "sites": [["Y", "1a", 0, 0, 0], ["Al", "1b", 0.2663, 0.5, 0.384], ["Te", "1a", 0.715, 0, 0.4076], ["Te", "1b", 0.4199, 0.5, 0.8376]], "relaxed_in": "r²SCAN+rVV10", "starting_structure": "a calculated one from the Alexandria database"}, "ground_state": {"method": "r²SCAN+rVV10", "program": "dft", "energy_above_hull_meV_per_atom": 85, "band_gap_eV": 0.08, "band_gap_with_spin_orbit_eV": 0.0, "magnetic_order": "none"}, "notes_on_the_results": {"notes": ["In so narrow a gap the coupling may have inverted the bands, which this calculation doesn't check."]}, "run_times": {"this_property": ["HSE06 single point with band energies, 3 runs (4 atoms, 160 k-points): from 15 s (bands at 12 k-points) to 19 s (bands at 10 k-points) on 16 vCPUs (AMD EPYC), summing to 50 s.", "HSE06+SOC single point with band energies, 5 runs (4 atoms, 160 k-points): from 63 s (bands at 10 k-points) to 98 s (bands at 9 k-points) on 16 vCPUs (AMD EPYC), summing to 6.6 min.", "Together these used 2.0 vCPU-hours."]}}